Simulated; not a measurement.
{"formula": "CaPt2Zn4", "space_group": "P4_2/mnm", "property": "Bader charges", "method": {"name": "r²SCAN, with Bader's analysis of the density", "program": "our DFT code", "known_error": "In our tests on over 100 crystals, our DFT code's and VASP's mean charges of an element differed by 0.01 e in the median, and by about 0.3 e at most, in perchlorates, where our DFT code's match a calculation with all the electrons."}, "notes": ["A Bader charge is not an oxidation state: in a salt it's usually smaller, and in an alloy it also counts how the atoms share the space.", "Our own script averages the atoms' charges, and gives any maximum of the density on a bond between two like atoms of a non-metal or metalloid to those atoms.", "Electrons between the atoms, as in an electride, count as an atom's unless the density has a maximum there.", "The values leave out spin–orbit coupling."], "structure": {"cell": {"a": 7.527, "c": 4.184}, "sites": [["Ca", "2a", 0, 0, 0], ["Pt", "4f", 0.2785, 0.2785, 0], ["Zn", "8i", 0.1466, 0.5955, 0]], "relaxed_in": "r²SCAN", "starting_structure": "a calculated one from the Alexandria database"}, "values": {"mean_charges_e": {"Ca": 1.45, "Pt": -1.32, "Zn": 0.3}, "mean_basin_volumes_Å3": {"Ca": 13.3, "Pt": 25.5, "Zn": 13.6}}, "ground_state": {"method": "r²SCAN", "program": "our DFT code", "energy_above_hull_meV_per_atom": 0, "magnetic_order": "none"}, "run_times": {"this_property": ["Our DFT code, r²SCAN single point with Bader charges (14 atoms, 384 k-points): 48 s on 4 vCPUs (Intel Xeon)."]}}